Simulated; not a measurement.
{"formula": "PrPd2O4", "space_group": "I4_1/a", "property": "a calculation that gave no result", "of": {"calculation": "small strains"}, "method": {"name": "small strains, for the crystal as relaxed in r²SCAN", "program": "Our DFT code for the ground state"}, "notes": ["The remaining notes are on the crystal's structure and ground state.", "Pr is calculated as trivalent, with its 4f electrons held in the core, so their moment and levels are left out. Its PAW file is pslibrary's, regenerated with an added f projector that was set by agreement with VASP.", "Without a U, r²SCAN can turn an insulating oxide or halide with moments into a metal.", "r²SCAN can give a metal moments that are too large, or that the real one lacks, and can choose the wrong order."], "caution": "The crystal's structure or ground state is in some doubt; see the notes after the results.", "structure": {"origin_choice": 2, "cell": {"a": 5.904, "c": 10.231}, "sites": [["Pr", "4a", 0, 0.25, 0.125], ["Pd", "8d", 0, 0, 0.5], ["O", "16f", 0.1487, 0.0466, 0.3248]], "relaxed_in": "r²SCAN", "starting_structure": "a calculated one from the Materials Project"}, "ground_state": {"method": "r²SCAN", "program": "our DFT code", "energy_above_hull_meV_per_atom": 0, "magnetic_order_without_4f_moments": "ferromagnetic", "kind_of_order_is_decided_in_this_method": false}, "notes_on_the_results": {"notes": ["A strained cell's electrons did not reach self-consistency.", "The remaining notes are on the crystal's structure and ground state.", "The magnetic order is undecided, since the runs disagree on how the lowest states rank."]}, "run_times": {"this_calculation": ["Our DFT code, r²SCAN relaxation in a fixed cell for the elastic constants (14 atoms, 12×12×12 k-mesh, spin-polarised, 5 steps): 7.9 min on 16 vCPUs (AMD EPYC).", "Our DFT code, r²SCAN relaxation in a fixed cell for the elastic constants, with its SCF unconverged, 4 runs (14 atoms, 12×12×12 k-mesh, spin-polarised): 10 to 19 min each on 16 vCPUs (AMD EPYC), summing to 58 min.", "Together these used 18 vCPU-hours."]}}